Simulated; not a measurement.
{"formula": "Mg2PdAl", "space_group": "P6_3/mmc", "property": "optical response and colour of a metal", "method": {"name": "r²SCAN", "program": "dft", "known_error": "In our tests on 21 metals, its reflectance near 633 nm missed the measured one by 4 percentage points in the median, but by 19 to 28 in copper, TiN and AuAl₂, and in an earlier test by 38 in VN."}, "notes": ["The spectrum is that of independent particles, without local fields or spin–orbit coupling. The free electrons' damping isn't calculated, but taken as 0.1 eV. The transitions between bands are smeared by 0.1 eV, and their lifetimes, which would smooth peaks and dips, are left out.", "A reflectance is a flat surface's at normal incidence, and the colour is that of its mirror reflection in daylight. They and ε are means over polarisations. The film is free-standing and has that mean ε, and the sunlight is AM1.5G. The sphere is far smaller than the wavelength, and a value for a range is a mean over photon energy. The dip is the lowest clear local minimum from 390 to 750 nm, and its place is only rough.", "The lowest plasmon is taken as the first energy at which ε₁ rises through zero with an ε₂ under 2, or under 5 if that zero is sharp. The strongest peak of energy loss can lie far higher. Over 8 eV ε₁ often grazes zero, so the plasmon can be many eV wide, and another zero could have counted. Its energy hasn't been tested against measurement."], "structure": {"cell": {"a": 4.382, "c": 8.664}, "sites": [["Mg", "4f", "1/3", "2/3", 0.5816], ["Pd", "2c", "1/3", "2/3", 0.25], ["Al", "2b", 0, 0, 0.25]], "relaxed_in": "r²SCAN", "starting_structure": "a calculated one from the Open Quantum Materials Database"}, "values": {"unscreened_plasma_energy_of_free_electrons_eV": 6.02, "least_unscreened_plasma_energy_over_polarisations_eV": 3.68, "polarisation_of_plasmon_and_onset": "across c", "lowest_plasmon_eV": 14.33, "interband_onset_eV": null, "reflectance_percent": {"450 nm": 48, "550 nm": 64, "633 nm": 63, "650 nm": 62}, "permittivity_at_633_nm": {"ε1": -3.7, "ε2": 23}, "dip_in_reflectance": {"wavelength_nm": 440, "reflectance_percent": 47}, "interband_ε2": {"0.5 eV": 31, "0.75 eV": 25, "1 eV": 12, "1.25 eV": 9.9, "1.5 eV": 13, "2 eV": 22, "3 eV": 15, "5 eV": 4.2}, "plasmonic_quality_−ε1/ε2_at_633_nm": 0.16, "colour_CIELAB": {"L*": 83, "a*": -3, "b*": 12, "C*": 13}, "sunlight_absorbed_by_an_opaque_piece_percent": 36, "daylight_through_a_10_nm_film_percent": 25, "width_of_hyperbolic_range_eV": 0.51, "absorption_of_a_small_sphere_in_water_um2_per_um3": {"400 to 700 nm": 18, "700 to 1350 nm": 4.5}, "mean_interband_ε2_from_800_to_2500_nm": 18}, "ground_state": {"method": "r²SCAN", "program": "dft", "energy_above_hull_meV_per_atom": 3, "magnetic_order": "none"}, "notes_on_the_results": {"notes": ["The free electrons' plasma energy is 6.02 eV (6.9 across c and 3.7 along c). The plasmon is given for light polarised across c, where the crystal conducts best. That polarisation's ε₁ first rises through zero at 2.81 eV, but with an ε₂ of 10 that is too damped to count as a plasmon. The lowest zero that is sharp, or has little loss, is the plasmon at 14.33 eV.", "Up to 8 eV, the mean ε₂ of the transitions between bands has local peaks of 38 at 0.6 eV, 23 at 1.9 eV and 16 at 3.1 eV. For light polarised across c, the ε₂ of the transitions between bands is already over 1 at 0.3 eV, the lowest energy that is looked at, so no onset is given. A clear window, in which it stays under 1 just above the plasmon, is looked for only where the plasmon lies under 5 eV.", "At 633 nm, by axis, ε is −9.8 + 16i across c and 8.5 + 36i along c. Depending on the polarisation, it reflects 65% across c and 60% along c, a contrast of 5 points.", "Between 0.5 and 5 eV, a small sphere of it in water absorbs with its most prominent peak at 2.53 eV, where its cross-section for each volume is 26 μm² per μm³ and ε is −3.6 + 8.2i for the polarisation that absorbs most. By 5 eV that cross-section has risen further, to 128. The sphere's plasmon needs ε₁ near −3.5 and a small ε₂.", "From 0.96 eV to 1.47 eV the crystal is hyperbolic: ε₁ is negative for one polarisation and positive for another, and in both larger in size than ε₂. The loss matters least at 1.15 eV, where ε is −32 + 15i across c and 14 + 6.5i along c. Its lower end is set by the positive ε₁, and just beyond it ε is 5.8 + 6.2i along c. Its upper end is set by the negative ε₁, and just beyond it ε is −13 + 13i across c."]}, "run_times": {"this_property": ["r²SCAN single point with independent-particle optics (8 atoms, 500 k-points, 53 empty bands): 16 min on 4 vCPUs (AMD EPYC)."]}}